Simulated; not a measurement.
{"formula": "La2Au2As3", "space_group": "C2/m", "property": "band gap", "method": {"name": "HSE06, without phonons or spin–orbit coupling, but for the values that name the coupling", "program": "dft", "known_error": "In our tests HSE06 closed several narrow gaps, of up to 0.3 eV, and an optical one of 0.75 eV. A zero can also be false where the real crystal has a lower symmetry."}, "caution": "The crystal's structure or ground state is in some doubt; see the notes after the results.", "structure": {"cell": {"a": 16.003, "b": 4.406, "c": 12.035, "beta": 127.11}, "sites": [["La", "4i", 0.0987, 0, 0.4284], ["La", "4i", 0.2408, 0, 0.8437], ["Au", "4i", 0.1153, 0, 0.1701], ["Au", "4i", 0.4379, 0, 0.1875], ["As", "4i", 0.1144, 0, 0.9561], ["As", "4i", 0.3384, 0, 0.6839], ["As", "4i", 0.4141, 0, 0.3848]], "relaxed_in": "r²SCAN", "starting_structure": "a calculated one from the Alexandria database"}, "values": {"band_gap_eV": 0.0, "band_gap_with_spin_orbit_eV": 0.0}, "ground_state": {"method": "r²SCAN", "program": "dft", "energy_above_hull_meV_per_atom": 21, "band_gap_eV": 0.0, "band_gap_with_spin_orbit_eV": 0.0, "magnetic_order": "none"}, "notes_on_the_results": {"notes": ["The valence and conduction bands overlap, by at least 0.04 eV.", "When HSE06 is made self-consistent with spin–orbit coupling, any gap is still under 0.05 eV.", "The remaining notes are on the crystal's structure and ground state.", "The ground state's bands, in r²SCAN, touch or overlap only slightly, and that functional can close a real gap."]}, "run_times": {"this_property": ["HSE06 single point with band energies (14 atoms, 60 k-points, bands at 6 k-points): 57 s on 16 vCPUs (AMD EPYC).", "HSE06+SOC single point with band energies (14 atoms, 60 k-points, bands at 1 k-point): 7.8 min on 16 vCPUs (AMD EPYC).", "Together these used 2.3 vCPU-hours."]}}